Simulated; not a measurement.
{"formula": "KPuBr6", "space_group": "R-3", "property": "orbital make-up of the electronic states", "method": {"name": "r²SCAN+U (U = 1 eV on Pu), with Löwdin's projections of the states", "program": "dft", "known_error": "We haven't tested it with a U on an f shell, and without a U another choice of orbitals often changes a share by 10 to 60% of itself, and typically moves a centre by 0.1 eV, or by 0.3 for an early metal's d and 0.7 for a metal's p."}, "notes": ["The DFT code projects the states on free atoms' orbitals, made orthogonal by Löwdin's method, and our own script averages over energy, so counts and shares are approximate.", "A shell's centre is the mean energy of the middle 80% of its filled states, over all its element's atoms, and its marks are the means around their 10% and 90% points. Its count includes its share of the bonds, so a formally empty shell has one too.", "Energies are from the valence-band top, and states are counted down to −12 eV, or −17 for K 3p, Pu 6d and Br 4p. A shell may have gaps between its marks, so its centre is a mean and needn't be a level. Weight in a distant band can pull a mark far out, and the centre too.", "The U lowers the filled states of the shell that it acts on and raises the empty ones, so these figures depend on its size.", "In reality the 5f states of Pu are much changed by spin–orbit coupling and by correlation, which are left out, so their figures are only a rough guide.", "The shares of the highest filled and the lowest empty state are means over any states that are degenerate with them. Those within 0.3 eV can differ, since a flatter band nearby can outweigh that state.", "The rest of the states lies in shells that aren't named, such as most elements' outer s, or in no orbital, as between the atoms. Most metals' empty p shells aren't projected on, so their neighbours' counts and shares take in part of that weight.", "The d shell of Pu is wide enough to take in part of the neighbours' states, so its weight in the filled states can be too high.", "These states are calculated without spin–orbit coupling, which would split Br 4p.", "The remaining notes are on the crystal's structure and ground state.", "r²SCAN+U can choose the wrong magnetic order, or give one to a crystal that really has none."], "caution": "The crystal's structure or ground state is in some doubt; see the notes after the results.", "values": {"filled_shells": {"K 3p": {"electrons_per_atom": 6.0, "centre_eV": -12.07, "lower_mark_eV": -12.1, "upper_mark_eV": -12.0}, "Pu 6d": {"electrons_per_atom": 2.5, "centre_eV": null, "lower_mark_eV": null, "upper_mark_eV": -1.4}, "Pu 5f": {"electrons_per_atom": 4.9, "centre_eV": -1.75, "lower_mark_eV": -2.2, "upper_mark_eV": -0.6}, "Br 4p": {"electrons_per_atom": 5.2, "centre_eV": -1.15, "lower_mark_eV": -2.3, "upper_mark_eV": -0.2}}, "shares_within_0.3_eV_of_the_valence_band_top_percent": {"Br 4p": 96, "Pu 5f": 3, "the rest": 1}, "shares_within_0.3_eV_of_the_conduction_band_bottom_percent": {"Pu 5f": 52, "Br 4p": 45, "the rest": 2}, "shares_of_the_highest_filled_state_percent": {"Br 4p": 99}, "shares_of_the_lowest_empty_state_percent": {"Pu 5f": 56, "Br 4p": 40, "the rest": 3}}, "structure": {"cell": {"a": 7.232, "c": 20.063}, "sites": [["K", "3a", 0, 0, 0], ["Pu", "3b", 0, 0, 0.5], ["Br", "18f", 0.0046, 0.393, 0.0896]], "relaxed_in": "r²SCAN+U (U = 1 eV on Pu)", "starting_structure": "a calculated one from the Alexandria database"}, "ground_state": {"method": "r²SCAN+U", "program": "dft", "energy_above_hull_meV_per_atom": 107, "magnetic_order": "antiferromagnetic"}, "notes_on_the_results": {"notes": ["Part of Pu 6d lies far down, among the s bands, which pull its lower mark down to −13.5 eV, and can pull its centre too, which comes out at −4.11 eV, so neither is given as a value.", "The highest energy at which K 3p holds most of the states is −12.04 eV, and the next band begins 9.25 eV above that.", "The remaining notes are on the crystal's structure and ground state.", "The ground state's moments on plutonium are the spins alone, without the orbital moments that spin–orbit coupling brings. The real moments on plutonium, and their order, may be quite different, or they may vanish.", "The electrons with a U may settle in several states, and this is the lowest that a search found in this cell."]}, "run_times": {"this_property": ["r²SCAN+U single point with density of states (16 atoms, 48 k-points, 336-point k-mesh for the density of states, spin-polarised): 1.9 min on 16 vCPUs (Intel Xeon)."]}}